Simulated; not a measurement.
{"conductor": "CoSi (B20)", "space_group": "P2_13 (198)", "shape": "a free-standing (100) film with both faces ending in Co and Si that, as cut, lies 0.87 Å above the next layer, of Co and Si", "atoms_in_the_bare_cut's_repeat": "Co16Si16", "nominal_thickness_nm_at_r²SCAN's_lattice": 1.75, "series": ["The (100) films of CoSi (B20) with both faces ending in Co and Si that, as cut, lies 0.87 Å above the next layer, of Co and Si", "Conductors' bare films of about 1.8 nm in thickness"], "about": "The ballistic conductance counts the channels that are open along the current, with the atoms at rest. It's the most that this perfect periodic structure could pass, with ideal contacts, and isn't a resistivity: a real line conducts far less once it's longer than a mean free path, and roughness can scatter its surface's states most.", "method": "Plane-wave PAW DFT in VASP, in r²SCAN, PBEsol, RPBE and PBEsol+SOC, at 450 eV, with the datasets Si and Co, about 15 Å of vacuum and no dipole correction. The structure is r²SCAN's, and in PBEsol and RPBE it's scaled evenly to that method's own bulk volume, without being relaxed again. PBEsol+SOC adds spin–orbit coupling to PBEsol's converged potential, without further self-consistency. The self-consistent run, which gives the work function, has a Gaussian smearing of 0.06 eV, and k-points that span 60 Å or more. In its fixed potential we took the bands and their slopes at 196 k-points in r²SCAN. Our own script then continued each level linearly across its cell of that mesh, found the chemical potential at 300 K, and averaged the number of open channels over the electrons' energies. The bulk's values are calculated likewise, along the same direction. The nominal thickness is that of a layer that holds the conductor's atoms at the bulk's mean volume for an atom. The excess energy is at 0 K, over as much of the bulk crystal as its atoms make. 1 fΩ m² is 10⁻¹⁵ Ω m², and one quantum is 77.5 µS.", "structure_found_by": "It's a flat cut through the crystal. It keeps r²SCAN's bulk lattice along its plane, in the shortest repeat. PBEsol relaxed all its atoms, both as cut and from a shaken start with no symmetry. The shaken one ended no lower, to within 9 meV, so r²SCAN then relaxed the other. Longer repeats and other packings weren't searched, so it needn't be the lowest form, and a real film might reconstruct or break up. r²SCAN's relaxation has 0.1 eV of smearing, and k-points that span 40 Å or more. With those it also tried a start with parallel moments and one with mixed signs. The cell is 0.139 eV lower with moments, so it was relaxed again with them, and the other methods start from those. Each method's final run also started from larger moments, whose state is taken, with no further relaxation, if it's over 3 meV lower. Another magnetic order may be lower still.", "tests": "Our sums gave free electrons' exact conductance within 1% in one, two and three dimensions, but they can miscount at a node or a small gap, usually upwards, unless the mesh there is very fine. Several metals' bulk conductances are within about 1% of those that a second code, our DFT code, gave by another method, and CoSi's and CuAl2's within 3%. A finer mesh moved most tested bulks' by at most about 1%. In seven films, of Cu, Ru, Mo, NiAl, MoP, CoSi and NbAs, a cutoff of 600 eV, 5 Å more vacuum, denser k-points or a finer mesh for the bands moved r²SCAN's conductance by at most 1.1%, its excess energy by 0.4% and its work function by 0.03 eV (0.7%). ", "lab_check": "The conductance hasn't been checked against measurements. The work functions missed our check, on 24 clean faces of ten elements, in films of 1.5 nm or more, against Derry, Kern and Worth's recommended values (as arXiv:1902.07811 quotes them). On average r²SCAN's were 0.28 eV (5.9%) off, PBEsol's 0.20 eV (4.2%) and RPBE's 0.41 eV (8.7%), mostly too low, where our mark was 5%. Their changes between faces were 38 to 43% off, against a mark of 35%, though about 89% had the right sign.", "doubts": ["Some of these results are doubtful; see the notes after them."], "results": {"r²SCAN": {"ballistic_conductance_along": {"[010]": {"in_quanta_of_2e2_over_h_per_nm_of_width": 4.41, "per_area_of_the_cross_section_per_fOhm_m2": 0.195, "the_bulk's_per_fOhm_m2": 0.0657, "over_the_bulk's": 2.97, "quanta_with_the_chemical_potential_shifted_by_eV": {"-0.2": 5.08, "-0.1": 3.99, "+0.1": 5.08, "+0.2": 4.98}, "percent_in_the_up_spin": 55, "conductivity_over_the_bulk's_if_all_states_had_one_lifetime": 3.79}, "[001]": {"in_quanta_of_2e2_over_h_per_nm_of_width": 3.25, "per_area_of_the_cross_section_per_fOhm_m2": 0.144, "the_bulk's_per_fOhm_m2": 0.0657, "over_the_bulk's": 2.19, "quanta_with_the_chemical_potential_shifted_by_eV": {"-0.2": 3.85, "-0.1": 3.46, "+0.1": 3.06, "+0.2": 3.47}, "percent_in_the_up_spin": 43, "conductivity_over_the_bulk's_if_all_states_had_one_lifetime": 2.17}}, "density_of_states_at_the_chemical_potential_per_eV_and_atom_of_the_conductor": 0.266, "the_bulk's_density_of_states": 0.141, "work_function_eV": 4.51, "excess_energy_eV_per_atom": 0.153, "excess_energy_per_nominal_surface_J_m2": 2.04, "moments_in_the_atoms'_spheres_muB": {"least": -0.16, "most": 0.85, "sum": 3.06}}, "PBEsol": {"lengths_scaled_by": 1.0007, "ballistic_conductance_along": {"[010]": {"in_quanta_of_2e2_over_h_per_nm_of_width": 5.69, "per_area_of_the_cross_section_per_fOhm_m2": 0.251, "the_bulk's_per_fOhm_m2": 0.0757, "over_the_bulk's": 3.32, "quanta_with_the_chemical_potential_shifted_by_eV": {"-0.2": 5.7, "-0.1": 4.79, "+0.1": 5.09, "+0.2": 5.02}, "conductivity_over_the_bulk's_if_all_states_had_one_lifetime": 2.84}, "[001]": {"in_quanta_of_2e2_over_h_per_nm_of_width": 4.47, "per_area_of_the_cross_section_per_fOhm_m2": 0.197, "the_bulk's_per_fOhm_m2": 0.0757, "over_the_bulk's": 2.61, "quanta_with_the_chemical_potential_shifted_by_eV": {"-0.2": 5.18, "-0.1": 4.21, "+0.1": 5.0, "+0.2": 4.2}, "conductivity_over_the_bulk's_if_all_states_had_one_lifetime": 2.17}}, "density_of_states_at_the_chemical_potential_per_eV_and_atom_of_the_conductor": 0.46, "the_bulk's_density_of_states": 0.159, "work_function_eV": 4.61, "excess_energy_eV_per_atom": 0.172, "excess_energy_per_nominal_surface_J_m2": 2.3, "moments_in_the_atoms'_spheres_muB": "none"}, "RPBE": {"lengths_scaled_by": 1.0161, "ballistic_conductance_along": {"[010]": {"in_quanta_of_2e2_over_h_per_nm_of_width": 5.06, "per_area_of_the_cross_section_per_fOhm_m2": 0.22, "the_bulk's_per_fOhm_m2": 0.0754, "over_the_bulk's": 2.92, "quanta_with_the_chemical_potential_shifted_by_eV": {"-0.2": 6.33, "-0.1": 5.45, "+0.1": 5.01, "+0.2": 4.85}, "percent_in_the_up_spin": 59, "conductivity_over_the_bulk's_if_all_states_had_one_lifetime": 2.57}, "[001]": {"in_quanta_of_2e2_over_h_per_nm_of_width": 4.14, "per_area_of_the_cross_section_per_fOhm_m2": 0.18, "the_bulk's_per_fOhm_m2": 0.0754, "over_the_bulk's": 2.39, "quanta_with_the_chemical_potential_shifted_by_eV": {"-0.2": 5.22, "-0.1": 4.55, "+0.1": 4.42, "+0.2": 4.29}, "percent_in_the_up_spin": 60, "conductivity_over_the_bulk's_if_all_states_had_one_lifetime": 2.03}}, "density_of_states_at_the_chemical_potential_per_eV_and_atom_of_the_conductor": 0.465, "the_bulk's_density_of_states": 0.172, "work_function_eV": 4.43, "excess_energy_eV_per_atom": 0.136, "excess_energy_per_nominal_surface_J_m2": 1.76, "moments_in_the_atoms'_spheres_muB": {"least": -0.02, "most": 0.24, "sum": 0.96}}, "PBEsol+SOC": {"lengths_scaled_by": 1.0007, "ballistic_conductance_along": {"[010]": {"in_quanta_of_2e2_over_h_per_nm_of_width": 5.61, "per_area_of_the_cross_section_per_fOhm_m2": 0.248, "the_bulk's_per_fOhm_m2": 0.0743, "over_the_bulk's": 3.34, "quanta_with_the_chemical_potential_shifted_by_eV": {"-0.2": 5.52, "-0.1": 4.71, "+0.1": 5.07, "+0.2": 5.01}, "conductivity_over_the_bulk's_if_all_states_had_one_lifetime": 2.83}, "[001]": {"in_quanta_of_2e2_over_h_per_nm_of_width": 4.39, "per_area_of_the_cross_section_per_fOhm_m2": 0.194, "the_bulk's_per_fOhm_m2": 0.0743, "over_the_bulk's": 2.61, "quanta_with_the_chemical_potential_shifted_by_eV": {"-0.2": 5.14, "-0.1": 4.15, "+0.1": 4.98, "+0.2": 4.18}, "conductivity_over_the_bulk's_if_all_states_had_one_lifetime": 2.16}}, "density_of_states_at_the_chemical_potential_per_eV_and_atom_of_the_conductor": 0.46, "the_bulk's_density_of_states": 0.158}}, "agreement_on_the_conductance_per_area": {"[010]": {"range_across_methods_as_percent_of_their_mean": 25, "it_is": "above the bulk's in every method"}, "[001]": {"range_across_methods_as_percent_of_their_mean": 30, "it_is": "above the bulk's in every method"}}, "inside_the_film": {"about": "In r²SCAN. The shares of the conductance along [010] weigh each state by its projections on the atoms' spheres, which favour d orbitals.", "layers": 32, "spacings_of_the_top_layers_in_the_bulk_and_here_A": [[0.047, -0.023], [0.821, 0.608], [0.047, 0.267]], "percent_of_the_conductance_by_layer_from_the_top": [["Co", 6.1], ["Si", 1.2], ["Si", 1.3], ["Co", 10.7], ["Co", 6.1], ["Si", 0.4], ["Si", 0.5], ["Co", 6.6], ["Co", 5.9], ["Si", 0.3], ["Si", 0.3], ["Co", 4.4], ["Co", 2.8], ["Si", 0.2], ["Si", 0.1], ["Co", 3.0], ["Co", 3.0], ["Si", 0.1], ["Si", 0.2], ["Co", 2.8], ["Co", 4.4], ["Si", 0.3], ["Si", 0.3], ["Co", 5.9], ["Co", 6.6], ["Si", 0.5], ["Si", 0.4], ["Co", 6.1], ["Co", 10.7], ["Si", 1.3], ["Si", 1.2], ["Co", 6.1]]}, "structure_in_r²SCAN": {"repeat_A": [[4.3833, 0.0, 0.0], [0.0, 4.3833, 0.0]], "currents'_directions": {"[010]": [1.0, 0.0, 0.0], "[001]": [0.0, 1.0, 0.0]}, "atoms_A": [["Co", 5.916, 3.796, 7.621], ["Si", 5.085, 5.978, 7.598], ["Si", 3.721, 3.724, 8.206], ["Co", 7.241, 5.961, 8.473], ["Co", 5.003, 5.025, 9.737], ["Si", 5.89, 2.88, 9.754], ["Si", 7.254, 5.054, 10.568], ["Co", 3.765, 2.815, 10.628], ["Co", 5.928, 3.739, 11.903], ["Si", 5.064, 5.883, 11.968], ["Si", 3.69, 3.694, 12.775], ["Co", 7.207, 5.932, 12.818], ["Co", 5.017, 5.017, 14.1], ["Si", 5.888, 2.873, 14.147], ["Si", 7.256, 5.068, 14.965], ["Co", 3.741, 2.829, 15.011], ["Co", 5.932, 3.746, 16.289], ["Si", 5.065, 5.891, 16.335], ["Si", 3.696, 3.702, 17.153], ["Co", 7.209, 5.941, 17.2], ["Co", 5.015, 5.027, 18.482], ["Si", 5.881, 2.881, 18.525], ["Si", 7.256, 5.075, 19.332], ["Co", 3.737, 2.836, 19.397], ["Co", 5.957, 3.76, 20.672], ["Si", 5.063, 5.904, 20.732], ["Si", 3.698, 3.695, 21.546], ["Co", 7.195, 5.933, 21.563], ["Co", 5.049, 4.997, 22.827], ["Si", 5.913, 2.851, 23.094], ["Si", 7.277, 4.98, 23.702], ["Co", 3.725, 2.779, 23.679]], "their_moments_muB": [0.85, -0.03, -0.01, 0.21, 0.42, -0.01, -0.01, 0.25, 0.03, 0.0, 0.0, -0.16, -0.03, 0.0, 0.0, 0.02, 0.02, 0.0, 0.0, -0.03, -0.16, 0.0, 0.0, 0.03, 0.25, -0.01, -0.01, 0.42, 0.21, -0.01, -0.03, 0.85]}, "notes_on_the_results": {"doubts": ["It has moments in r²SCAN, unlike the bulk in these runs. r²SCAN tends to overestimate a metal's moments, so they may be too large or spurious.", "The methods differ by over half on the largest moment, which is part of their spread."]}, "run_times": ["r²SCAN relaxation of a bulk crystal, in VASP, 2 runs (8 atoms): 38 to 70 s each on 16 vCPUs (AMD EPYC).", "r²SCAN bands of a bulk crystal, in VASP (8 atoms): 986 s on 32 vCPUs (Intel Xeon).", "PBEsol relaxation of a bulk crystal, in VASP, 2 runs (8 atoms): 15 to 37 s each on 16 vCPUs (AMD EPYC).", "PBEsol bands of a bulk crystal, in VASP (8 atoms): 560 s on 32 vCPUs (AMD EPYC).", "RPBE relaxation of a bulk crystal, in VASP, 2 runs (8 atoms): 25 to 71 s each on 16 vCPUs (AMD EPYC).", "RPBE bands of a bulk crystal, in VASP (8 atoms): 476 s on 32 vCPUs (Intel Xeon).", "PBEsol bands with spin–orbit coupling of a bulk crystal, in VASP (8 atoms): 2,521 s on 32 vCPUs (AMD EPYC).", "PBEsol relaxation of a film, in VASP, 2 runs (32 atoms): 546 to 1,279 s each on 32 vCPUs (AMD EPYC).", "r²SCAN relaxation of a film, in VASP, 2 runs (32 atoms): 1,250 to 1,915 s each on 32 vCPUs (AMD EPYC).", "r²SCAN single point of a film, in VASP, 3 runs (32 atoms): 1,944 to 8,863 s each on 32 vCPUs (AMD EPYC).", "r²SCAN relaxation of a film, in VASP, which ended unfinished (32 atoms): 3,300 s on 32 vCPUs (AMD EPYC).", "r²SCAN bands of a film, in VASP (32 atoms): 10,543 s on 32 vCPUs (AMD EPYC).", "r²SCAN single point of a bulk crystal, in VASP (8 atoms): 175 s on 16 vCPUs (AMD EPYC).", "PBEsol bands of a film, in VASP (32 atoms): 4,867 s on 32 vCPUs (AMD EPYC).", "PBEsol single point of a film, in VASP (32 atoms): 1,232 s on 32 vCPUs (AMD EPYC).", "PBEsol single point of a bulk crystal, in VASP (8 atoms): 135 s on 16 vCPUs (Intel Xeon).", "RPBE bands of a film, in VASP (32 atoms): 4,086 s on 32 vCPUs (AMD EPYC).", "RPBE single point of a film, in VASP (32 atoms): 1,821 s on 32 vCPUs (AMD EPYC).", "RPBE single point of a bulk crystal, in VASP (8 atoms): 84 s on 16 vCPUs (AMD EPYC).", "PBEsol bands with spin–orbit coupling of a film, in VASP (32 atoms): 7,100 s on 32 vCPUs (AMD EPYC)."]}